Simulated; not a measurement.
{"material": "Zn on 4H-SiC(000-1)", "family": "contacts to silicon carbide", "design": {"semiconductor": "4H-SiC", "face": "(000-1)", "contact": "Zn"}, "name": "Zn on 4H-SiC(000-1)", "semiconductor": "4H-SiC", "semiconductor_face": "(000-1)", "contact": "Zn", "contact_structure": "hcp", "contact_space_group": "P6_3/mmc", "spin": "none, so any magnetic order is left out", "terminating_element": null, "segregated_element": null, "method": "Periodic cells of alternating semiconductor and contact, each with two interfaces and its own orientation of the contact, which takes the strain. The learned potential PET-MAD chose each cell's endings and arrangement. Our DFT code then relaxed all but the semiconductor's middle in r²SCAN (PAW, 480 eV). A barrier joins r²SCAN's Fermi level to the bulk's HSE06 band edges through the electrostatic potential in that middle, with spin–orbit coupling in the valence edge. It is the named face's, and the interface energy is the mean of that face's and the opposite one's. The interface energy is against the bulk semiconductor and the strained contact, whose strain energy is the learned potential's, at the chemical potentials given, which are in the middle of any range that is left free, and against the pure element for any added atoms. That with no reservoir has each cell at the potentials that favour it least, of those that the two crystals allow. A relaxation has settled once its forces are under 0.12 eV/Å and the next step promises under 0.03 eV, or once they are under 0.35 eV/Å and two steps have gained under 0.03 eV.", "check_against_measurements": {"summary": "This method failed its comparison with measurements on such contacts. Against 8 published barriers of cleanly laid or reacted contacts on bare 6H-SiC, it was 0.39 eV off (root mean square), and 0.18 eV too high on average. Seven more, on oxygen-covered 3C-SiC, were 0.71 eV too low. Over all 15, the difference between two contacts was 0.51 eV off, which is worse than the 0.41 eV of predicting none, and had the right sign in only 12 of 23 pairs that differ by 0.2 eV or more. Most compounds, and interface energies, are unchecked. The calculated gaps are 0.11 to 0.14 eV under the measured ones in Hara's thesis (Kyoto University). So these values are this method's, and aren't known to be a real contact's.", "properties": {}}, "notes": ["on this polar face the barrier is rough, as the potential's slope in the semiconductor's middle is followed in a straight line to the face", "every interface is clean and at 0 K; the search lets the outer 3 to 4 Å of each crystal mix, which for a reactive metal can take up most or all of the contact, as that may be only 11 Å thick", "the search is short and can miss the lowest arrangement, and the barriers have no image lowering or band bending", "the k-mesh is shifted to leave out the zone's centre, so states at a band's very edge aren't sampled; a negative barrier means that the Fermi level lies in the band, and its size is rough", "VASP supplied the band edges' small steps from the k-mesh to the true extrema, and the spin–orbit shift", "the search could add or remove outer atoms, so the element that meets the contact needn't be the one that usually ends this face"], "caution": "Some of these results are doubtful; see the notes after them.", "electron_barrier_eV": 2.76, "hole_barrier_eV": 0.37, "hse06_band_gap_eV": 3.14, "interface_energy_J_per_m2": 1.62, "interface_energy_with_no_reservoir_J_per_m2": 1.62, "values_are": "means over the cells", "cells_without_a_result": 0, "barrier_standard_error_eV": 0.16, "barrier_standard_error_is": "from the 0.27 eV by which such a contact's cells usually scatter", "chemical_potentials_against_the_elements_eV": {"Si": -0.36, "C": -0.36, "Zn": 0.0}, "cells": [{"contact_face": "(0001)", "contact_strains_percent": [3.2, 3.2], "area_angstrom2": 57.4, "formula": "C63Si63Zn48", "electron_barrier_eV": 2.96, "hole_barrier_eV": 0.18, "interface_energy_J_per_m2": 1.53, "rough_electron_barrier_at_the_opposite_face_eV": 1.79, "k_mesh": [4, 4, 1], "largest_force_eV_per_angstrom": 0.035, "relaxation_settled": true, "thickest_mixed_layer_angstrom": 0.0, "contact_atoms": 48, "contact_atoms_over_3.6_angstrom_from_the_semiconductors": 34, "structure_from_the_learned_potential": {"lattice_angstrom": [[6.152, 5.327, 0.0], [-7.689, 2.664, 0.0], [-3.974, -1.902, 35.649]], "species": ["Zn", "Zn", "Zn", "Zn", "Zn", "Zn", "Zn", "Zn", "Zn", "Zn", "Zn", "Zn", "Zn", "Zn", "Zn", "Zn", "Si", "Si", "Si", "Si", "Si", "Si", "Si", "C", "C", "C", "C", "C", "C", "C", "Si", "Si", "Si", "Si", "Si", "Si", "Si", "C", "C", "C", "C", "C", "C", "C", "Si", "Si", "Si", "Si", "Si", "Si", "Si", "C", "C", "C", "C", "C", "C", "C", "Si", "Si", "Si", "Si", "Si", "Si", "Si", "C", "C", "C", "C", "C", "C", "C", "Si", "Si", "Si", "Si", "Si", "Si", "Si", "C", "C", "C", "C", "C", "C", "C", "Si", "Si", "Si", "Si", "Si", "Si", "Si", "C", "C", "C", "C", "C", "C", "C", "Si", "Si", "Si", "Si", "Si", "Si", "Si", "C", "C", "C", "C", "C", "C", "C", "Si", "Si", "Si", "Si", "Si", "Si", "Si", "C", "C", "C", "C", "C", "C", "C", "Si", "Si", "Si", "Si", "Si", "Si", "Si", "C", "C", "C", "C", "C", "C", "C", "Zn", "Zn", "Zn", "Zn", "Zn", "Zn", "Zn", "Zn", "Zn", "Zn", "Zn", "Zn", "Zn", "Zn", "Zn", "Zn", "Zn", "Zn", "Zn", "Zn", "Zn", "Zn", "Zn", "Zn", "Zn", "Zn", "Zn", "Zn", "Zn", "Zn", "Zn", "Zn"], "cartesian_positions_angstrom": [[-2.53, 5.122, -15.022], [-2.372, 2.448, -14.938], [4.577, 5.135, -14.883], [-4.803, 3.591, -14.91], [-0.613, 6.945, -14.882], [2.605, 3.488, -14.861], [-0.152, 4.098, -14.855], [1.813, 6.062, -14.85], [0.316, 1.558, -14.849], [1.384, 2.707, -12.806], [0.079, 5.526, -12.792], [3.07, 5.205, -12.799], [-4.3, 2.364, -12.785], [6.098, 5.356, -12.772], [-3.572, 5.275, -12.774], [-1.276, 2.893, -12.769], [-1.538, 7.993, -10.398], [-4.593, 2.655, -10.399], [-3.096, 5.326, -10.394], [0.005, 5.338, -10.392], [1.537, 2.674, -10.392], [3.076, 5.328, -10.39], [-1.528, 2.682, -10.386], [-6.141, 3.55, -9.78], [-1.549, 6.214, -9.774], [-1.537, 0.898, -9.768], [-3.071, 3.555, -9.755], [0.007, 3.565, -9.748], [1.543, 6.215, -9.746], [3.069, 3.556, -9.747], [-6.148, 3.554, -7.881], [-1.542, 6.217, -7.878], [-1.538, 0.894, -7.876], [-3.075, 3.554, -7.869], [1.539, 6.217, -7.866], [0.003, 3.558, -7.867], [3.073, 3.556, -7.866], [-0.003, 7.106, -7.256], [0.002, 1.778, -7.256], [4.613, 4.444, -7.253], [-4.615, 4.441, -7.251], [-1.538, 4.444, -7.249], [-3.075, 1.779, -7.248], [1.538, 4.443, -7.242], [0.001, 1.777, -5.357], [1.539, 4.442, -5.35], [-4.614, 4.44, -5.354], [4.614, 4.442, -5.355], [-3.075, 1.778, -5.353], [-1.538, 4.442, -5.354], [-0.001, 7.107, -5.356], [-6.152, 3.554, -4.722], [3.076, 3.552, -4.721], [-3.075, 3.553, -4.721], [-1.538, 6.217, -4.722], [-1.537, 0.889, -4.722], [0.0, 3.553, -4.721], [1.537, 6.218, -4.721], [-6.152, 3.552, -2.832], [3.076, 3.552, -2.832], [-3.076, 3.552, -2.832], [-1.538, 6.215, -2.832], [-1.538, 0.888, -2.832], [0.0, 3.552, -2.832], [1.538, 6.215, -2.832], [-4.614, 2.664, -2.209], [-3.076, 5.327, -2.209], [-1.538, 2.664, -2.209], [0.0, 5.327, -2.209], [0.0, 0.0, -2.209], [1.538, 2.664, -2.209], [3.076, 5.327, -2.209], [-4.614, 2.664, -0.315], [-3.076, 5.327, -0.315], [-1.538, 2.664, -0.315], [0.0, 5.327, -0.315], [0.0, 0.0, -0.315], [1.538, 2.664, -0.315], [3.076, 5.327, -0.315], [-6.152, 3.552, 0.315], [3.076, 3.552, 0.315], [-3.076, 3.552, 0.315], [-1.538, 6.215, 0.315], [-1.538, 0.888, 0.315], [0.0, 3.552, 0.315], [1.538, 6.215, 0.315], [-6.152, 3.552, 2.203], [3.076, 3.552, 2.203], [-3.076, 3.552, 2.203], [-1.538, 6.215, 2.203], [-1.538, 0.888, 2.203], [0.0, 3.552, 2.203], [1.538, 6.215, 2.203], [0.0, 1.776, 2.826], [1.538, 4.44, 2.826], [-4.614, 4.44, 2.826], [4.614, 4.44, 2.826], [-3.076, 1.776, 2.826], [-1.538, 4.44, 2.826], [0.0, 7.103, 2.826], [-0.001, 1.775, 4.729], [1.538, 4.439, 4.73], [-4.614, 4.439, 4.729], [4.614, 4.439, 4.729], [-3.076, 1.776, 4.73], [-1.538, 4.439, 4.729], [-0.0, 7.102, 4.73], [-6.153, 3.55, 5.352], [3.077, 3.551, 5.353], [-3.077, 3.552, 5.352], [-1.54, 6.213, 5.352], [-1.539, 0.887, 5.352], [0.0, 3.55, 5.352], [1.538, 6.214, 5.354], [-1.542, 0.885, 7.256], [-1.541, 6.211, 7.257], [0.0, 3.551, 7.256], [-3.076, 3.552, 7.257], [-6.15, 3.546, 7.256], [3.078, 3.547, 7.258], [1.537, 6.213, 7.261], [-1.54, 2.664, 7.859], [-1.541, 7.986, 7.858], [1.54, 2.66, 7.859], [3.074, 5.32, 7.865], [-0.005, 5.326, 7.865], [-4.61, 2.663, 7.865], [-3.076, 5.324, 7.878], [-1.544, 7.981, 9.775], [1.545, 2.658, 9.776], [-1.541, 2.667, 9.777], [3.075, 5.319, 9.788], [-4.609, 2.662, 9.788], [-0.005, 5.326, 9.788], [-3.077, 5.323, 9.813], [-6.159, 3.543, 10.336], [-1.54, 0.891, 10.339], [0.007, 3.544, 10.339], [1.537, 6.211, 10.34], [-3.077, 3.545, 10.391], [-1.536, 6.211, 10.388], [3.074, 3.55, 10.39], [-6.255, 3.412, 12.292], [-1.598, 1.034, 12.298], [0.17, 3.521, 12.297], [1.533, 6.209, 12.299], [-2.954, 3.573, 12.399], [3.043, 3.432, 12.397], [-1.628, 6.297, 12.396], [1.788, 2.186, 14.254], [-1.246, 3.091, 14.263], [5.61, 5.334, 14.259], [-3.091, 1.159, 14.287], [-5.618, 2.074, 14.278], [1.015, 4.746, 14.283], [-3.079, 5.31, 14.294], [-2.066, 4.153, 16.43], [-4.574, 5.034, 16.418], [-4.071, 2.404, 16.397], [0.487, 3.257, 16.344], [-6.655, 3.268, 16.33], [-0.022, 5.912, 16.381], [-1.548, 1.447, 16.359], [-2.561, 6.75, 16.418], [2.591, 4.992, 16.397], [-1.562, 5.633, 18.566], [3.582, 3.85, 18.575], [-3.594, 3.811, 18.61], [1.03, 4.744, 18.581], [1.55, 2.076, 18.525], [-5.613, 2.027, 18.536], [-0.997, 2.99, 18.6], [-0.489, 0.322, 18.534], [-3.036, 1.164, 18.641]]}, "structure_relaxed_in_r2scan": {"lattice_angstrom": [[6.152, 5.327, 0.0], [-7.689, 2.664, 0.0], [-3.924, -1.892, 35.687]], "species": ["Zn", "Zn", "Zn", "Zn", "Zn", "Zn", "Zn", "Zn", "Zn", "Zn", "Zn", "Zn", "Zn", "Zn", "Zn", "Zn", "Si", "Si", "Si", "Si", "Si", "Si", "Si", "C", "C", "C", "C", "C", "C", "C", "Si", "Si", "Si", "Si", "Si", "Si", "Si", "C", "C", "C", "C", "C", "C", "C", "Si", "Si", "Si", "Si", "Si", "Si", "Si", "C", "C", "C", "C", "C", "C", "C", "Si", "Si", "Si", "Si", "Si", "Si", "Si", "C", "C", "C", "C", "C", "C", "C", "Si", "Si", "Si", "Si", "Si", "Si", "Si", "C", "C", "C", "C", "C", "C", "C", "Si", "Si", "Si", "Si", "Si", "Si", "Si", "C", "C", "C", "C", "C", "C", "C", "Si", "Si", "Si", "Si", "Si", "Si", "Si", "C", "C", "C", "C", "C", "C", "C", "Si", "Si", "Si", "Si", "Si", "Si", "Si", "C", "C", "C", "C", "C", "C", "C", "Si", "Si", "Si", "Si", "Si", "Si", "Si", "C", "C", "C", "C", "C", "C", "C", "Zn", "Zn", "Zn", "Zn", "Zn", "Zn", "Zn", "Zn", "Zn", "Zn", "Zn", "Zn", "Zn", "Zn", "Zn", "Zn", "Zn", "Zn", "Zn", "Zn", "Zn", "Zn", "Zn", "Zn", "Zn", "Zn", "Zn", "Zn", "Zn", "Zn", "Zn", "Zn"], "cartesian_positions_angstrom": [[-2.619, 5.116, -14.986], [-2.343, 2.447, -14.961], [4.534, 5.131, -14.917], [-4.846, 3.503, -14.868], [-0.644, 6.886, -14.9], [2.542, 3.454, -14.884], [-0.191, 4.146, -14.85], [1.818, 6.052, -14.871], [0.316, 1.563, -14.851], [1.259, 2.894, -12.79], [0.172, 5.61, -12.788], [3.044, 5.09, -12.803], [-3.912, 2.323, -12.748], [6.068, 5.268, -12.807], [-3.804, 5.151, -12.726], [-1.275, 2.81, -12.78], [-1.535, 7.989, -10.428], [-4.574, 2.652, -10.413], [-3.101, 5.319, -10.395], [0.007, 5.343, -10.394], [1.534, 2.679, -10.392], [3.085, 5.324, -10.385], [-1.526, 2.682, -10.382], [-6.133, 3.549, -9.814], [-1.55, 6.214, -9.788], [-1.528, 0.898, -9.781], [-3.064, 3.555, -9.746], [0.006, 3.572, -9.749], [1.549, 6.214, -9.753], [3.069, 3.556, -9.741], [-6.144, 3.553, -7.894], [-1.543, 6.216, -7.881], [-1.535, 0.894, -7.877], [-3.072, 3.555, -7.861], [1.543, 6.217, -7.864], [0.004, 3.562, -7.861], [3.073, 3.557, -7.858], [-0.001, 7.107, -7.265], [0.008, 1.778, -7.264], [4.616, 4.445, -7.254], [-4.614, 4.441, -7.252], [-1.536, 4.446, -7.246], [-3.07, 1.779, -7.248], [1.54, 4.445, -7.238], [0.003, 1.776, -5.358], [1.538, 4.443, -5.346], [-4.615, 4.44, -5.352], [4.616, 4.443, -5.353], [-3.073, 1.777, -5.35], [-1.537, 4.443, -5.35], [-0.0, 7.107, -5.358], [-6.152, 3.552, -4.727], [3.078, 3.553, -4.726], [-3.076, 3.554, -4.726], [-1.536, 6.219, -4.726], [-1.535, 0.89, -4.727], [0.0, 3.551, -4.726], [1.538, 6.219, -4.726], [-6.152, 3.552, -2.832], [3.076, 3.552, -2.832], [-3.076, 3.552, -2.832], [-1.538, 6.215, -2.832], [-1.538, 0.888, -2.832], [0.0, 3.552, -2.832], [1.538, 6.215, -2.832], [-4.614, 2.664, -2.209], [-3.076, 5.327, -2.209], [-1.538, 2.664, -2.209], [0.0, 5.327, -2.209], [0.0, 0.0, -2.209], [1.538, 2.664, -2.209], [3.076, 5.327, -2.209], [-4.614, 2.664, -0.315], [-3.076, 5.327, -0.315], [-1.538, 2.664, -0.315], [0.0, 5.327, -0.315], [0.0, 0.0, -0.315], [1.538, 2.664, -0.315], [3.076, 5.327, -0.315], [-6.152, 3.552, 0.315], [3.076, 3.552, 0.315], [-3.076, 3.552, 0.315], [-1.538, 6.215, 0.315], [-1.538, 0.888, 0.315], [0.0, 3.552, 0.315], [1.538, 6.215, 0.315], [-6.152, 3.552, 2.203], [3.076, 3.552, 2.203], [-3.076, 3.552, 2.203], [-1.538, 6.215, 2.203], [-1.538, 0.888, 2.203], [0.0, 3.552, 2.203], [1.538, 6.215, 2.203], [0.0, 1.776, 2.826], [1.538, 4.44, 2.826], [-4.614, 4.44, 2.826], [4.614, 4.44, 2.826], [-3.076, 1.776, 2.826], [-1.538, 4.44, 2.826], [0.0, 7.103, 2.826], [-0.002, 1.775, 4.727], [1.536, 4.439, 4.727], [-4.616, 4.439, 4.725], [4.612, 4.439, 4.725], [-3.078, 1.775, 4.727], [-1.54, 4.438, 4.725], [-0.002, 7.102, 4.727], [-6.153, 3.55, 5.35], [3.075, 3.551, 5.35], [-3.078, 3.552, 5.35], [-1.541, 6.214, 5.349], [-1.541, 0.887, 5.351], [-0.002, 3.552, 5.35], [1.536, 6.215, 5.354], [-1.545, 0.884, 7.247], [-1.543, 6.212, 7.245], [-0.004, 3.553, 7.246], [-3.081, 3.551, 7.245], [-6.153, 3.548, 7.246], [3.073, 3.549, 7.246], [1.534, 6.213, 7.254], [-1.543, 2.664, 7.854], [-1.543, 7.988, 7.853], [1.535, 2.662, 7.854], [3.071, 5.32, 7.868], [-0.008, 5.328, 7.866], [-4.614, 2.664, 7.868], [-3.08, 5.325, 7.865], [-1.549, 7.986, 9.756], [1.533, 2.658, 9.758], [-1.545, 2.664, 9.758], [3.065, 5.319, 9.785], [-4.615, 2.661, 9.784], [-0.012, 5.33, 9.78], [-3.082, 5.323, 9.776], [-6.164, 3.546, 10.336], [-1.545, 0.889, 10.332], [-0.003, 3.545, 10.333], [1.528, 6.212, 10.349], [-3.079, 3.548, 10.373], [-1.55, 6.215, 10.366], [3.068, 3.543, 10.37], [-6.304, 3.39, 12.289], [-1.602, 1.067, 12.281], [0.177, 3.561, 12.287], [1.54, 6.228, 12.303], [-2.811, 3.624, 12.348], [3.009, 3.236, 12.333], [-1.736, 6.396, 12.339], [1.698, 2.197, 14.28], [-1.202, 2.982, 14.274], [5.674, 5.432, 14.272], [-3.104, 1.182, 14.31], [-5.604, 2.08, 14.31], [1.033, 4.752, 14.297], [-3.064, 5.313, 14.282], [-2.048, 4.157, 16.41], [-4.562, 5.039, 16.428], [-4.054, 2.416, 16.41], [0.488, 3.258, 16.41], [-6.638, 3.262, 16.395], [0.003, 5.911, 16.412], [-1.557, 1.436, 16.383], [-2.543, 6.752, 16.392], [2.608, 4.965, 16.39], [-1.558, 5.646, 18.589], [3.612, 3.857, 18.587], [-3.55, 3.83, 18.604], [1.056, 4.746, 18.588], [1.584, 2.078, 18.558], [-5.593, 2.036, 18.573], [-0.992, 2.97, 18.61], [-0.477, 0.305, 18.568], [-3.02, 1.174, 18.64]]}}, {"contact_face": "(0001)", "contact_strains_percent": [1.4, 1.4], "area_angstrom2": 24.6, "formula": "C27Si27Zn22", "electron_barrier_eV": 2.56, "hole_barrier_eV": 0.57, "interface_energy_J_per_m2": 1.62, "rough_electron_barrier_at_the_opposite_face_eV": 1.57, "k_mesh": [6, 6, 1], "largest_force_eV_per_angstrom": 0.078, "relaxation_settled": true, "thickest_mixed_layer_angstrom": 0.0, "contact_atoms": 22, "contact_atoms_over_3.6_angstrom_from_the_semiconductors": 16, "structure_from_the_learned_potential": {"lattice_angstrom": [[4.614, 2.664, 0.0], [-4.614, 2.664, 0.0], [-2.892, 0.497, 36.267]], "species": ["Zn", "Zn", "Zn", "Zn", "Zn", "Zn", "Zn", "Si", "Si", "Si", "C", "C", "C", "Si", "Si", "Si", "C", "C", "C", "Si", "Si", "Si", "C", "C", "C", "Si", "Si", "Si", "C", "C", "C", "Si", "Si", "Si", "C", "C", "C", "Si", "Si", "Si", "C", "C", "C", "Si", "Si", "Si", "C", "C", "C", "Si", "Si", "Si", "C", "C", "C", "Si", "Si", "Si", "C", "C", "C", "Zn", "Zn", "Zn", "Zn", "Zn", "Zn", "Zn", "Zn", "Zn", "Zn", "Zn", "Zn", "Zn", "Zn", "Zn"], "cartesian_positions_angstrom": [[1.315, 3.065, -15.19], [-0.94, 1.64, -14.94], [-3.232, 3.008, -14.895], [-0.991, 4.308, -14.863], [1.658, 2.446, -12.821], [-1.585, 2.741, -12.777], [-0.1, 0.195, -12.78], [0.002, 0.012, -10.393], [1.545, 2.66, -10.397], [-1.541, 2.666, -10.388], [0.006, 3.555, -9.778], [3.073, 3.555, -9.759], [-3.075, 3.555, -9.752], [0.002, 3.555, -7.879], [3.076, 3.555, -7.871], [-3.075, 3.554, -7.868], [-1.536, 4.442, -7.253], [-0.0, 1.78, -7.252], [1.537, 4.441, -7.251], [0.001, 1.779, -5.354], [1.538, 4.441, -5.354], [-1.536, 4.441, -5.355], [1.538, 0.889, -4.723], [-1.537, 0.89, -4.722], [0.0, 3.554, -4.72], [1.538, 0.888, -2.832], [-1.538, 0.888, -2.832], [0.0, 3.552, -2.832], [-1.538, 2.664, -2.209], [0.0, 0.0, -2.209], [1.538, 2.664, -2.209], [-1.538, 2.664, -0.315], [0.0, 0.0, -0.315], [1.538, 2.664, -0.315], [1.538, 0.888, 0.315], [-1.538, 0.888, 0.315], [0.0, 3.552, 0.315], [1.538, 0.888, 2.203], [-1.538, 0.888, 2.203], [0.0, 3.552, 2.203], [0.0, 1.776, 2.826], [1.538, 4.44, 2.826], [-1.538, 4.44, 2.826], [-0.0, 1.775, 4.728], [1.538, 4.439, 4.728], [-1.538, 4.439, 4.728], [1.537, 0.887, 5.352], [-1.538, 0.887, 5.353], [-0.001, 3.551, 5.354], [1.537, 0.885, 7.251], [-1.539, 0.884, 7.254], [-0.001, 3.549, 7.254], [1.537, 2.659, 7.864], [-1.541, 2.661, 7.864], [0.001, -0.002, 7.865], [1.537, 2.66, 9.78], [-1.54, 2.659, 9.781], [-0.0, -0.004, 9.783], [-0.001, 3.547, 10.351], [3.075, 3.547, 10.355], [1.537, 0.884, 10.369], [-0.017, 3.542, 12.318], [3.06, 3.538, 12.327], [1.561, 0.888, 12.348], [-0.802, 4.852, 14.395], [1.495, 3.535, 14.413], [-0.799, 2.218, 14.393], [-3.13, 3.532, 14.749], [3.048, 3.524, 16.675], [0.739, 4.833, 16.805], [0.743, 2.218, 16.817], [-1.534, 3.516, 16.765], [-0.794, 2.159, 18.998], [-3.12, 3.52, 19.009], [1.511, 3.516, 19.106], [-0.802, 4.871, 18.973]]}, "structure_relaxed_in_r2scan": {"lattice_angstrom": [[4.614, 2.664, 0.0], [-4.614, 2.664, 0.0], [-2.904, 0.461, 36.337]], "species": ["Zn", "Zn", "Zn", "Zn", "Zn", "Zn", "Zn", "Si", "Si", "Si", "C", "C", "C", "Si", "Si", "Si", "C", "C", "C", "Si", "Si", "Si", "C", "C", "C", "Si", "Si", "Si", "C", "C", "C", "Si", "Si", "Si", "C", "C", "C", "Si", "Si", "Si", "C", "C", "C", "Si", "Si", "Si", "C", "C", "C", "Si", "Si", "Si", "C", "C", "C", "Si", "Si", "Si", "C", "C", "C", "Zn", "Zn", "Zn", "Zn", "Zn", "Zn", "Zn", "Zn", "Zn", "Zn", "Zn", "Zn", "Zn", "Zn", "Zn"], "cartesian_positions_angstrom": [[1.279, 3.105, -15.166], [-0.96, 1.654, -14.968], [-3.254, 3.055, -14.854], [-0.998, 4.333, -14.827], [1.783, 2.344, -12.801], [-1.63, 2.654, -12.783], [-0.089, 0.248, -12.771], [0.0, 0.01, -10.39], [1.546, 2.656, -10.403], [-1.546, 2.659, -10.388], [0.003, 3.552, -9.789], [3.072, 3.552, -9.758], [-3.076, 3.553, -9.753], [0.001, 3.553, -7.879], [3.074, 3.553, -7.867], [-3.076, 3.554, -7.865], [-1.535, 4.44, -7.252], [-0.001, 1.779, -7.253], [1.536, 4.44, -7.252], [-0.0, 1.778, -5.352], [1.537, 4.44, -5.351], [-1.536, 4.44, -5.352], [1.538, 0.889, -4.727], [-1.538, 0.888, -4.727], [0.0, 3.552, -4.725], [1.538, 0.888, -2.832], [-1.538, 0.888, -2.832], [0.0, 3.552, -2.832], [-1.538, 2.664, -2.209], [0.0, 0.0, -2.209], [1.538, 2.664, -2.209], [-1.538, 2.664, -0.315], [0.0, 0.0, -0.315], [1.538, 2.664, -0.315], [1.538, 0.888, 0.315], [-1.538, 0.888, 0.315], [0.0, 3.552, 0.315], [1.538, 0.888, 2.203], [-1.538, 0.888, 2.203], [0.0, 3.552, 2.203], [0.0, 1.776, 2.826], [1.538, 4.44, 2.826], [-1.538, 4.44, 2.826], [0.001, 1.775, 4.725], [1.539, 4.439, 4.725], [-1.537, 4.439, 4.725], [1.539, 0.887, 5.351], [-1.536, 0.887, 5.352], [0.001, 3.551, 5.352], [1.54, 0.888, 7.245], [-1.535, 0.887, 7.247], [0.003, 3.552, 7.247], [1.541, 2.662, 7.86], [-1.536, 2.664, 7.859], [0.004, 0.0, 7.862], [1.543, 2.667, 9.77], [-1.532, 2.665, 9.769], [0.004, 0.002, 9.774], [0.006, 3.553, 10.342], [3.08, 3.554, 10.343], [1.544, 0.89, 10.35], [-0.021, 3.551, 12.31], [3.057, 3.541, 12.315], [1.592, 0.904, 12.319], [-0.814, 4.854, 14.368], [1.492, 3.519, 14.392], [-0.825, 2.223, 14.376], [-3.14, 3.522, 14.718], [3.041, 3.519, 16.655], [0.73, 4.84, 16.787], [0.735, 2.22, 16.787], [-1.542, 3.513, 16.775], [-0.804, 2.16, 19.063], [-3.125, 3.525, 19.013], [1.498, 3.516, 19.145], [-0.814, 4.87, 19.022]]}}, {"contact_face": "(10-10)", "contact_strains_percent": [1.4, -3.6], "area_angstrom2": 24.6, "formula": "C27Si27Zn23", "electron_barrier_eV": 2.77, "hole_barrier_eV": 0.36, "interface_energy_J_per_m2": 1.71, "rough_electron_barrier_at_the_opposite_face_eV": 1.33, "k_mesh": [6, 6, 1], "largest_force_eV_per_angstrom": 0.086, "relaxation_settled": true, "thickest_mixed_layer_angstrom": 0.0, "contact_atoms": 23, "contact_atoms_over_3.6_angstrom_from_the_semiconductors": 16, "structure_from_the_learned_potential": {"lattice_angstrom": [[4.614, 2.664, 0.0], [-4.614, 2.664, 0.0], [0.346, -2.743, 36.761]], "species": ["Zn", "Zn", "Zn", "Zn", "Zn", "Zn", "Zn", "Zn", "Si", "Si", "Si", "C", "C", "C", "Si", "Si", "Si", "C", "C", "C", "Si", "Si", "Si", "C", "C", "C", "Si", "Si", "Si", "C", "C", "C", "Si", "Si", "Si", "C", "C", "C", "Si", "Si", "Si", "C", "C", "C", "Si", "Si", "Si", "C", "C", "C", "Si", "Si", "Si", "C", "C", "C", "Si", "Si", "Si", "C", "C", "C", "Zn", "Zn", "Zn", "Zn", "Zn", "Zn", "Zn", "Zn", "Zn", "Zn", "Zn", "Zn", "Zn", "Zn", "Zn"], "cartesian_positions_angstrom": [[-1.406, 2.792, -15.486], [0.864, 4.138, -15.082], [3.151, 2.843, -14.981], [0.873, 1.507, -14.969], [0.107, 0.171, -12.846], [-2.144, 1.695, -12.882], [2.437, 1.634, -12.704], [0.198, 2.86, -12.704], [-4.61, 2.676, -10.416], [1.549, 2.656, -10.4], [-1.541, 2.673, -10.393], [0.002, 3.558, -9.78], [-1.536, 0.895, -9.774], [-3.073, 3.551, -9.757], [0.0, 3.553, -7.873], [3.074, 3.558, -7.872], [-3.075, 3.554, -7.864], [-1.536, 4.444, -7.26], [-0.001, 1.778, -7.257], [1.535, 4.441, -7.256], [-0.0, 1.778, -5.353], [1.537, 4.44, -5.353], [-1.537, 4.442, -5.354], [1.538, 0.889, -4.727], [-1.538, 0.889, -4.726], [-0.001, 3.553, -4.726], [1.538, 0.888, -2.832], [-1.538, 0.888, -2.832], [0.0, 3.552, -2.832], [-1.538, 2.664, -2.209], [0.0, 0.0, -2.209], [1.538, 2.664, -2.209], [-1.538, 2.664, -0.315], [0.0, 0.0, -0.315], [1.538, 2.664, -0.315], [1.538, 0.888, 0.315], [-1.538, 0.888, 0.315], [0.0, 3.552, 0.315], [1.538, 0.888, 2.203], [-1.538, 0.888, 2.203], [0.0, 3.552, 2.203], [0.0, 1.776, 2.826], [1.538, 4.44, 2.826], [-1.538, 4.44, 2.826], [-0.001, 1.774, 4.729], [1.538, 4.439, 4.729], [-1.54, 4.439, 4.729], [1.536, 0.887, 5.355], [-1.54, 0.887, 5.355], [-0.001, 3.55, 5.349], [-0.001, 3.549, 7.249], [-1.539, 0.885, 7.259], [-3.076, 3.55, 7.259], [-0.001, 5.32, 7.864], [-1.534, 2.663, 7.865], [1.532, 2.664, 7.868], [-4.613, 2.657, 9.778], [-1.533, 2.662, 9.782], [1.532, 2.663, 9.788], [-3.075, 3.546, 10.337], [-1.538, 0.885, 10.341], [-0.002, 3.55, 10.395], [-3.056, 3.503, 12.298], [3.101, 3.494, 12.298], [-0.036, 3.618, 12.406], [2.376, 2.134, 14.338], [0.023, 0.78, 14.338], [-2.267, 2.126, 14.395], [0.086, 3.377, 14.884], [1.506, 0.92, 16.553], [3.772, 2.32, 16.674], [-0.807, 2.263, 17.098], [1.501, 3.6, 17.096], [2.641, 1.575, 18.981], [0.362, 0.266, 18.979], [0.359, 2.914, 19.546], [-1.98, 1.626, 19.427]]}, "structure_relaxed_in_r2scan": {"lattice_angstrom": [[4.614, 2.664, 0.0], [-4.614, 2.664, 0.0], [0.414, -2.998, 36.871]], "species": ["Zn", "Zn", "Zn", "Zn", "Zn", "Zn", "Zn", "Zn", "Si", "Si", "Si", "C", "C", "C", "Si", "Si", "Si", "C", "C", "C", "Si", "Si", "Si", "C", "C", "C", "Si", "Si", "Si", "C", "C", "C", "Si", "Si", "Si", "C", "C", "C", "Si", "Si", "Si", "C", "C", "C", "Si", "Si", "Si", "C", "C", "C", "Si", "Si", "Si", "C", "C", "C", "Si", "Si", "Si", "C", "C", "C", "Zn", "Zn", "Zn", "Zn", "Zn", "Zn", "Zn", "Zn", "Zn", "Zn", "Zn", "Zn", "Zn", "Zn", "Zn"], "cartesian_positions_angstrom": [[-1.309, 2.788, -15.669], [0.985, 4.161, -15.588], [3.247, 2.867, -14.918], [1.011, 1.431, -14.947], [-0.017, 0.501, -12.734], [-2.286, 2.043, -12.965], [2.17, 2.08, -12.699], [-0.055, 3.293, -13.32], [-4.599, 2.644, -10.389], [1.591, 2.577, -10.397], [-1.55, 2.595, -10.379], [0.018, 3.494, -9.841], [-1.527, 0.841, -9.73], [-3.059, 3.487, -9.718], [0.01, 3.513, -7.894], [3.085, 3.519, -7.852], [-3.065, 3.51, -7.847], [-1.522, 4.403, -7.251], [0.01, 1.748, -7.25], [1.54, 4.399, -7.245], [0.005, 1.762, -5.349], [1.538, 4.417, -5.348], [-1.528, 4.42, -5.349], [1.542, 0.872, -4.729], [-1.533, 0.872, -4.728], [0.004, 3.535, -4.721], [1.538, 0.888, -2.832], [-1.538, 0.888, -2.832], [0.0, 3.552, -2.832], [-1.538, 2.664, -2.209], [0.0, 0.0, -2.209], [1.538, 2.664, -2.209], [-1.538, 2.664, -0.315], [0.0, 0.0, -0.315], [1.538, 2.664, -0.315], [1.538, 0.888, 0.315], [-1.538, 0.888, 0.315], [0.0, 3.552, 0.315], [1.538, 0.888, 2.203], [-1.538, 0.888, 2.203], [0.0, 3.552, 2.203], [0.0, 1.776, 2.826], [1.538, 4.44, 2.826], [-1.538, 4.44, 2.826], [-0.004, 1.781, 4.726], [1.534, 4.446, 4.726], [-1.542, 4.445, 4.726], [1.533, 0.895, 5.353], [-1.544, 0.895, 5.348], [-0.005, 3.558, 5.346], [-0.009, 3.563, 7.24], [-1.548, 0.901, 7.244], [-3.083, 3.565, 7.253], [-0.015, 5.336, 7.853], [-1.54, 2.675, 7.86], [1.526, 2.685, 7.862], [-4.629, 2.682, 9.758], [-1.545, 2.683, 9.773], [1.524, 2.691, 9.776], [-3.089, 3.571, 10.296], [-1.551, 0.914, 10.359], [-0.013, 3.574, 10.382], [-3.096, 3.58, 12.23], [3.146, 3.441, 12.333], [-0.124, 3.763, 12.375], [2.616, 1.756, 14.238], [0.253, 0.392, 14.244], [-2.032, 1.762, 14.792], [0.3, 3.051, 14.891], [1.456, 1.041, 16.514], [3.761, 2.38, 16.536], [-0.856, 2.369, 17.252], [1.46, 3.715, 17.251], [2.614, 1.699, 18.863], [0.316, 0.378, 18.898], [0.291, 3.062, 19.608], [-1.996, 1.699, 19.612]]}}], "notes_on_the_results": {"notes": ["at hole barriers under 0.48 eV the Fermi level is inside r²SCAN's own valence band, whose holes may hold the barrier up", "the learned potential has this contact's own cell up to 12% from r²SCAN's, so its choice of cells, and the strain energy that the interface energy rests on, are less sure"]}, "run_times": ["structure search with the learned potential PET-MAD, 3 runs (76 to 174 atoms): 462 to 1,063 s each on 16 vCPUs (AMD EPYC).", "r²SCAN relaxation in our DFT code, 3 runs (76 to 174 atoms): 79 to 203 s each on 16 vCPUs (AMD EPYC).", "r²SCAN single point in our DFT code (174 atoms): 670 s on 16 vCPUs (Intel Xeon).", "r²SCAN single point in our DFT code, 2 runs (76 to 77 atoms): 43 to 66 s each on 16 vCPUs (AMD EPYC, Intel Xeon)."]}